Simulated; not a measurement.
{"formula": "Na3HgF6", "space_group": "R3", "property": "plasma frequency and Fermi velocity", "method": {"name": "r²SCAN", "program": "The DFT code and BoltzTraP2 26.3.1", "known_error": "In our tests on 28 metals, its plasma frequencies missed the measured ones by 13% in the median and were mostly too high, most of all in the magnets Fe and FeSn, at 1.7 and 2.6 times the measured."}, "notes": ["BoltzTraP2 interpolated the bands from 690 irreducible k-points. The sums over the Fermi surface are at 300 K, without spin–orbit coupling. The plasma frequency is Drude's, unscreened. All electrons are taken to have one mean free path λ, which isn't calculated. Correlations that make electrons heavier are left out.", "These are the figures of the magnetic order that is given, and can change much with that order.", "The remaining notes are on the crystal's structure and ground state.", "Without a U, r²SCAN can turn an insulating oxide or halide with moments into a metal.", "r²SCAN can give a metal moments that are too large, or that the real one lacks, and can choose the wrong order."], "caution": "The crystal's structure or ground state is in some doubt; see the notes after the results.", "structure": {"cell": {"a": 5.732, "c": 15.038}, "sites": [["Na", "3a", 0, 0, 0], ["Na", "3a", 0, 0, 0.2091], ["Na", "3a", 0, 0, 0.4953], ["Hg", "3a", 0, 0, 0.7031], ["F", "9b", 0.0422, 0.3527, 0.7723], ["F", "9b", 0.0454, 0.6734, 0.2745]], "relaxed_in": "r²SCAN", "starting_structure": "a calculated one from the Alexandria database"}, "values": {"plasma_frequency_eV": 0.49, "rms_fermi_velocity_1e5_m_per_s": 0.36, "resistivity_times_mean_free_path_1e-16_ohm_m2": 79.8, "lowest_plasma_frequency_eV": 0.39, "highest_plasma_frequency_eV": 0.64, "resistivity_times_mean_free_path_along_best_axis_1e-16_ohm_m2": 48.8, "resistivity_times_mean_free_path_along_worst_axis_1e-16_ohm_m2": 117, "spin_polarisation_of_current_percent": -100}, "ground_state": {"method": "r²SCAN", "program": "dft", "energy_above_hull_meV_per_atom": 49, "magnetic_order": "ferromagnetic"}, "notes_on_the_results": {"notes": ["The plasma frequency is 0.39 eV in the ab plane and 0.64 along c, with a root mean square of 0.49.", "The resistivity times λ is 117 × 10⁻¹⁶ Ω m² in the ab plane and 48.8 along c, with a harmonic mean of 79.8.", "The mean plasma frequency is 0.00 eV for the majority spin and 0.49 eV for the minority spin, which add in squares. In these sums the two spins have 0.00 and 1.02 states per eV and atom. With one relaxation time, the current's spin polarisation is 100%, in favour of the minority spin.", "The remaining notes are on the crystal's structure and ground state.", "The Hg ions lie on a symmetry axis and, by a rough count from the net moment, may have their d level partly filled. Uniform strains that split it led to no clearly lower state, but no run started from a Jahn–Teller distortion that alternates from ion to ion. So r²SCAN could have missed a gap that needs such a distortion, or an order of the orbitals or charges."]}, "run_times": {"this_property": ["r²SCAN single point with band energies, 4 runs (10 atoms, 864 k-points, spin-polarised): from 41 s (bands at 90 k-points) to 74 s (bands at 690 k-points) on 16 vCPUs (Intel Xeon), summing to 3.9 min.", "BoltzTraP2, band interpolation and Boltzmann transport, 3 runs (10 atoms, 2 bands): from 3 s (90 irreducible k-points) to 5 s (294 irreducible k-points) on 4 vCPUs (Intel Xeon), summing to 12 s.", "Together these used 63 vCPU-minutes."]}}